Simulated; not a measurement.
{"formula": "Ge", "crystal": "Ge", "space_group": "Fd-3m", "property": "how much a point defect lowers the lattice thermal conductivity", "of": {"defect": "F between the atoms", "charge": 1, "unpaired_electrons": 0, "masses_amu": {"F": 19.0}, "1e20_per_cm3_as_percent_of_the_atoms": 0.23}, "method": {"programs": "VASP 6.6.1, with our own scripts for the relaxations and force constants", "steps": ["The defect's spin and starting structure were taken from a separate search of ours in VASP, among several structures. By that search's energies in r²SCAN, set against HSE06's band edges, this is its stable charge for Fermi levels from 0 to 0.01 eV above the valence-band top, in a gap of 0.76 eV.", "The aim was to relax it in r²SCAN in supercells of 64 and 216 sites, and in HSE06 and PBEsol in 64, in a uniform background charge, and to take its force constants from moving the nearby atoms by ±0.02 Å, for its scattering of phonons. The runs have a cutoff of 420 eV and one k-point, away from Γ, but for r²SCAN's relaxation in the small supercell, which has 4 symmetric ones."], "sites_in_the_supercells": {"small": 64, "large": 216}}, "no_result": "Its force constants in r²SCAN, in the small supercell, leave one distortion unstable, but relaxing along that gained under 1 meV. So either its well is too flat for these force constants to resolve, or the single k-point has softened it, and no harmonic scattering rates can be given.", "structure": {"host": {"cell_in_Å": {"r²SCAN": {"a": 5.68}, "HSE06": {"a": 5.675}, "PBEsol": {"a": 5.701}}, "sites_in_r²SCAN": [["Ge", "8a", 0.125, 0.125, 0.125]], "origin_choice": 2, "starting_structure": "a measured one from the Crystallography Open Database"}}, "notes": ["VASP prints its BRMIX warning once in a charged cell's first, rough run, since that starts from neutral atoms' density. That one is harmless."], "run_times": ["r²SCAN relaxation in VASP, 2 runs (65 atoms): 876 to 1,039 s each on 32 vCPUs (AMD EPYC).", "r²SCAN relaxation in VASP, 2 runs (65 atoms): 79 to 121 s each on 16 vCPUs (AMD EPYC, Intel Xeon).", "r²SCAN force constants in VASP, 2 runs (65 atoms): 1,377 to 3,139 s each on 16 vCPUs (AMD EPYC, Intel Xeon).", "the change in the force constants, and the supercell's stability: 2 s on 4 vCPUs (AMD EPYC)."]}